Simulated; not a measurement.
{"formula": "Li2Mo4O13", "space_group": "P-1", "property": "Bader charges", "method": {"name": "r²SCAN, with Bader's analysis of the density", "program": "our DFT code", "known_error": "In our tests on over 100 crystals, our DFT code's and VASP's mean charges of an element differed by 0.01 e in the median, and by about 0.3 e at most, in perchlorates, where our DFT code's match a calculation with all the electrons."}, "notes": ["Sites are numbered by element in the order of the structure's list, and are given only where an element's atoms differ by 0.05 e or more.", "A Bader charge is not an oxidation state: in a salt it's usually smaller, and in an alloy it also counts how the atoms share the space.", "Our own script averages the atoms' charges, and gives any maximum of the density on a bond between two like atoms of a non-metal or metalloid to those atoms.", "The remaining notes are on the crystal's structure and ground state.", "The gap in r²SCAN is typically 20 to 30% too narrow, by our tests."], "values": {"mean_charges_e": {"Li": 0.92, "Mo": 2.79, "O": -1.0}, "charges_of_unlike_sites_e": {"O1": -1.07, "O2": -0.93, "O3": -1.0, "O4": -1.2, "O5": -1.1, "O6": -0.85, "O7": -0.91, "O8": -0.85, "O9": -0.97, "O10": -1.17, "O11": -0.8, "O12": -1.17, "O13": -1.11, "O14": -1.17, "O15": -0.91, "O16": -0.9, "O17": -1.16, "O18": -0.95, "O19": -0.96, "O20": -0.83}, "mean_basin_volumes_Å3": {"Li": 3.1, "Mo": 9.5, "O": 15.5}}, "structure": {"cell": {"a": 8.232, "b": 8.606, "c": 11.559, "alpha": 111.16, "beta": 94.79, "gamma": 95.72}, "sites": [["Li", "2i", 0.1966, 0.035, 0.3762], ["Li", "2i", 0.2011, 0.4808, 0.993], ["Li", "2i", 0.4033, 0.0083, 0.6266], ["Mo", "2i", 0.0832, 0.6732, 0.6387], ["Mo", "2i", 0.1271, 0.302, 0.6375], ["Mo", "2i", 0.1353, 0.8526, 0.034], ["Mo", "2i", 0.2695, 0.679, 0.3649], ["Mo", "2i", 0.4678, 0.1646, 0.9641], ["Mo", "2i", 0.4738, 0.6551, 0.6376], ["O", "1a", 0, 0, 0], ["O", "2i", 0.003, 0.3272, 0.005], ["O", "2i", 0.0504, 0.2161, 0.4164], ["O", "2i", 0.0592, 0.532, 0.3983], ["O", "2i", 0.0916, 0.813, 0.3866], ["O", "2i", 0.1097, 0.7641, 0.7967], ["O", "2i", 0.1601, 0.9359, 0.1934], ["O", "2i", 0.1606, 0.3768, 0.7958], ["O", "2i", 0.2403, 0.1376, 0.586], ["O", "2i", 0.2442, 0.4878, 0.6112], ["O", "2i", 0.2522, 0.5838, 0.2084], ["O", "2i", 0.283, 0.7619, 0.5921], ["O", "2i", 0.3147, 0.714, 0.0029], ["O", "2i", 0.3475, 1.0004, 0.0083], ["O", "2i", 0.3561, 0.3286, 0.0014], ["O", "2i", 0.3923, 0.194, 0.3817], ["O", "2i", 0.4109, 0.5358, 0.4159], ["O", "2i", 0.4112, 0.8566, 0.4044], ["O", "2i", 0.4374, 0.0777, 0.8037], ["O", "2i", 0.4835, 0.7125, 0.7946]], "relaxed_in": "r²SCAN", "starting_structure": "a calculated one from the Materials Project"}, "ground_state": {"method": "r²SCAN", "program": "our DFT code", "energy_above_hull_meV_per_atom": 9, "magnetic_order": "none"}, "notes_on_the_results": {"notes": ["The basins leave out 2% of the cell, where the density is under 0.001 electrons per bohr³."]}, "run_times": {"this_property": ["Our DFT code, r²SCAN single point with Bader charges (57 atoms, 60 k-points): 66 s on 16 vCPUs (Intel Xeon)."]}}